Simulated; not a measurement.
{"formula": "Ba4PdGa", "space_group": "C2/c", "property": "electric field gradients and quadrupole couplings", "method": {"name": "r²SCAN", "program": "our DFT code", "known_error": "In our tests on 74 crystals, none a known magnet or with a U, 83 quadrupole couplings lay typically 10% from the measured ones, but small ones can be far off, and in four salts with nearly degenerate d orbitals Fe's Mössbauer splittings were mostly 1.6 to 3 times too large."}, "notes": ["The gradients are for atoms at rest. Vzz is the tensor's principal value of largest size. A coupling is the size of eQVzz/h, for the isotope's tabulated quadrupole moment Q (Stone, IAEA, INDC(NDS)-0833, 2021). A site's number counts its element's sites in the structure's order.", "The gradient at Pd is what is left of large parts that cancel. In our repeats of gradients over 0.3 × 10²¹ V/m² that passed our other checks, our DFT code's and VASP's sizes differed by over a quarter at 3 of 36 sites of Pd and 12 of 55 of Pt.", "The gradients are those of the magnetic state, whose order, uneven filling of the orbitals or slight distortion can give a site a gradient or an asymmetry that the structure's symmetry forbids. Where it makes a site's atoms differ, the largest is given. An NQR line leaves out the hyperfine field of that order, which would split it."], "caution": "Some of these results are doubtful; see the notes after them.", "values": {"sites": {"Ba1": {"Vzz_1e21_V_per_m2": -4.36, "asymmetry": 0.87, "isotope": "137Ba", "quadrupole_coupling_size_MHz": 24.9, "highest_NQR_line_MHz": 14.0}, "Ba2": {"Vzz_1e21_V_per_m2": -8.0, "asymmetry": 0.93, "isotope": "137Ba", "quadrupole_coupling_size_MHz": 45.7, "highest_NQR_line_MHz": 25.9}, "Pd": {"Vzz_1e21_V_per_m2": -3.75, "asymmetry": 0.96, "isotope": "105Pd", "quadrupole_coupling_size_MHz": 59.8, "highest_NQR_line_MHz": 15.9}, "Ga": {"Vzz_1e21_V_per_m2": 5.71, "asymmetry": 0.14, "Vzz_axis": "at 57° to its shortest bond (to Ba)", "isotope": "69Ga", "quadrupole_coupling_size_MHz": 23.6, "highest_NQR_line_MHz": 11.8}}}, "structure": {"cell": {"a": 10.426, "b": 15.15, "c": 7.613, "beta": 123.74}, "sites": [["Ba", "8f", 0.1225, 0.1781, 0.0909], ["Ba", "8f", 0.2055, 0.4428, 0.2724], ["Pd", "4e", 0, 0.0007, 0.25], ["Ga", "4e", 0, 0.6354, 0.25]], "relaxed_in": "r²SCAN", "starting_structure": "a calculated one from the Alexandria database"}, "ground_state": {"method": "r²SCAN", "program": "our DFT code", "energy_above_hull_meV_per_atom": 54, "magnetic_order": "ferromagnetic", "kind_of_order_is_decided_in_this_method": false}, "notes_on_the_results": {"notes": ["By Löwdin's projections, Ga's p orbital along the axis of Vzz holds 0.75 electrons, and the two across it 0.82 each on average. These counts move charge from anions to cations, so they compare only between sites with like neighbours, and to about 0.03 electron. In our tests an imbalance of under 0.2 electron followed the gradient poorly.", "At Ba1, Ba2 and Pd, a coarser mesh of k-points may change the gradient by up to a quarter, or by 0.04 × 10²¹ V/m² where it is small.", "Where the asymmetry is near 1, Vzz's sign and axis say little.", "The remaining notes are on the crystal's structure and ground state.", "DFT often gives a metal weak moments that the real one lacks, so this one's may not be real."]}, "run_times": {"this_property": ["Our DFT code, r²SCAN single point with electric field gradients, 2 runs (12 atoms, spin-polarised): 96 s (192 k-points) and 1.7 min (360 k-points) on 16 vCPUs (AMD EPYC).", "Our DFT code, r²SCAN single point (12 atoms, 192 k-points, spin-polarised): 97 s on 16 vCPUs (AMD EPYC).", "Together these used 79 vCPU-minutes."]}}